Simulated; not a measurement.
{"formula": "AgIrS2", "space_group": "P2_1/m", "property": "orbital make-up of the electronic states", "method": {"name": "r²SCAN, with Löwdin's projections of the states", "program": "our DFT code", "known_error": "In our tests on 61 crystals, our DFT code and VASP agreed within 0.05 eV on a centre and 1 point on a share nine times in ten, but another choice of orbitals often changes a share by 10 to 60% of itself, and typically moves a centre by 0.1 eV, or by 0.3 for an early metal's d and 0.7 for a metal's p."}, "notes": ["Our DFT code projects the states on free atoms' orbitals, made orthogonal by Löwdin's method, and our own script averages over energy, so counts and shares are approximate.", "A shell's centre is the mean energy of the middle 80% of its filled states, over all its element's atoms, and its marks are the means around their 10% and 90% points. Its count includes its share of the bonds, so a formally empty shell has one too.", "Energies are from the valence-band top, and states are counted down to −12 eV, or −17 for S 3p. A shell may have gaps between its marks, so its centre is a mean and needn't be a level. Weight in a distant band can pull a mark far out, and the centre too.", "The shares of the highest filled and the lowest empty state are means over any states that are degenerate with them. Those within 0.3 eV can differ, since a flatter band nearby can outweigh that state.", "These states are calculated without spin–orbit coupling, which would split Ir 5d.", "The remaining notes are on the crystal's structure and ground state.", "r²SCAN puts Cu's and Ag's filled d levels too high, so such a compound's gap is typically 0.6 to 1.1 eV too narrow, and can close."], "caution": "Some of these results are doubtful; see the notes after them.", "structure": {"cell": {"a": 6.188, "b": 3.571, "c": 7.393, "beta": 106.18}, "sites": [["Ag", "2e", 0.2234, 0.25, 0.0012], ["Ir", "2e", 0.7499, 0.25, 0.4969], ["S", "2e", 0.1352, 0.25, 0.6661], ["S", "2e", 0.3588, 0.25, 0.3362]], "relaxed_in": "r²SCAN", "starting_structure": "a calculated one from the Alexandria database"}, "values": {"filled_shells": {"Ag 4d": {"electrons_per_atom": 9.8, "centre_eV": -3.93, "lower_mark_eV": -5.2, "upper_mark_eV": -2.9}, "Ir 5d": {"electrons_per_atom": 7.6, "centre_eV": -2.64, "lower_mark_eV": -5.9, "upper_mark_eV": -0.6}, "S 3p": {"electrons_per_atom": 4.5, "centre_eV": -4.19, "lower_mark_eV": -6.6, "upper_mark_eV": -0.9}}, "shares_within_0.3_eV_of_the_valence_band_top_percent": {"Ir 5d": 54, "S 3p": 39, "Ag 4d": 2, "the rest": 5}, "shares_within_0.3_eV_of_the_conduction_band_bottom_percent": {"Ir 5d": 37, "S 3p": 16, "Ag 4d": 4, "the rest": 43}, "shares_of_the_highest_filled_state_percent": {"Ir 5d": 54, "S 3p": 41, "Ag 4d": 1, "the rest": 3}, "shares_of_the_lowest_empty_state_percent": {"Ir 5d": 40, "S 3p": 10, "Ag 4d": 4, "the rest": 46}}, "ground_state": {"method": "r²SCAN", "program": "our DFT code", "energy_above_hull_meV_per_atom": 0, "magnetic_order": "none"}, "notes_on_the_results": {"notes": ["The rest of the states lies in shells that aren't named, such as most elements' outer s, or in no orbital, as between the atoms. At the conduction-band bottom it is so large that the named shells are a poor description. Most metals' empty p shells aren't projected on, so their neighbours' counts and shares take in part of that weight."]}, "run_times": {"this_property": ["Our DFT code, r²SCAN single point with density of states (8 atoms, 140 k-points, 1,280-point k-mesh for the density of states): 22 s on 16 vCPUs (AMD EPYC)."]}}